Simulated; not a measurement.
{"material": "amorphous SiO₂/largely crystalline HfO₂ with an oxide layer of 75% Pb and 25% Cs", "family": "dipole layers between amorphous silica and largely crystalline hafnia", "design": {"dopant": "Cs", "codopant": "Pb", "share": 75}, "added_cations_1e14_per_cm2": {"Cs": 1.81, "Pb": 5.44}, "method": "Learned potentials made this structure. NEP89 quenched the two films, and PET-MAD relaxed them, and then, with every mass set to 25 u, melted the middle of the stack at 5000 K, held it at 3200 K for 4.5 ps, cooled it to 1400 K in 9 ps and then to 100 K, and relaxed it. r²SCAN at 500 eV (PAW, Γ point, dipole correction) then relaxed it for up to 12 steps, towards 0.12 eV/Å. Atoms tagged 0 stayed where the potentials put them, and those tagged 2 moved as one body. The undoped stacks' and crystalline oxides' values were calculated beforehand in the DFT code, with the same PAW files. A threshold shift is the vacuum step of a blank, which is the same stack with a layer of HfO₂, less this stack's.", "check_against_measurements": "This method missed its check: for six elements, differences between mean shifts were 0.32 V off, where 0.25 was allowed and predicting no change gives 0.44. That supports a large change's direction, and not its size. The other quantities are unchecked. No measured shift was compared for Cs. No measured shift was compared for Pb.", "limits": "There is no silicon channel, gate metal or fixed charge, and the layer was put at the interface by hand. The potentials have no explicit long-range electrostatics. PET-MAD's energies favour large dipoles more than r²SCAN's do, so it probably exaggerates differences between layers. The slab's free faces can set its gap. The melt's height is fixed by an assumed volume for each oxide, which the added thickness mostly repeats.", "note": "This is one small glass. Its step scatters from glass to glass by 0.6 to 1.2 V, depending on the layer, so only the mean of many is a prediction. A state's shares are as the DFT code divides it among the atoms, and another division would give other shares.", "zero_of_the_shifts": "The blank only adds HfO₂ to HfO₂, which should shift nothing, yet its vacuum step lies 0.26 ± 0.05 V from that of the stack with no layer, for an unknown cause. So the zero of these shifts is unsure by about that much, and those from the blank were mostly more negative than the measured ones.", "threshold_shift_of_all_cells_V": {"mean": -1.32, "standard_error": 0.08, "cells": 127, "mean_from_the_stack_with_no_layer": -1.052}, "r2SCAN": {"vacuum_step_hafnia_less_silica_eV": 0.817, "slab_gap_eV": 2.716, "highest_filled_state_shares": {"O": 0.95, "Si": 0.0, "Hf": 0.04, "Pb": 0.0, "Cs": 0.0}, "lowest_empty_state_shares": {"O": 0.36, "Si": 0.02, "Hf": 0.0, "Pb": 0.61, "Cs": 0.01}, "threshold_shift_V": -2.318, "largest_force_left_eV_per_angstrom": 0.111, "dopants": {"Cs": {"effective_coordination_number": 7.42, "oxygen_bond_angstrom": 3.202, "share_of_its_oxygens_on_Si": 0.79, "share_of_its_oxygens_on_Hf": 0.26}, "Pb": {"effective_coordination_number": 3.3, "oxygen_bond_angstrom": 2.343, "share_of_its_oxygens_on_Si": 0.38, "share_of_its_oxygens_on_Hf": 0.69}}, "Si_O_Si_bridges": 43, "oxygens_on_one_Si": 10, "O_O_bonds": 0}, "structure_from_the_learned_potentials": {"cell_angstrom": [10.5, 10.5, 30.0], "elements": "O Si O O O O Si O O O Si O O O Si O O Si O Si O Si O O O Si O Si Si O Si Si O O O O Si O O O O O Si O O O O O Si Si Si Si O O O O O O O O Si O O Si Si Si O O Si O Si O O Hf O Hf Hf Hf Hf O Hf O Hf Hf O O Hf O Hf O Hf O Hf O O Hf O O O Hf O Hf O O O O O O O O O O Hf O O O O O O O O O O O Hf Hf Hf O Hf O O Hf O O O O Hf O Hf O Hf O O O Pb Cs O O O O O O Pb Pb Cs Pb O Pb Pb", "tags": "010100001001101001000101011101000010001111011110110101011011111010010011112211221221121212112222111112212221122121222111122212211112121112222121111111111111111", "positions_angstrom": [[2.121, 7.28, 5.353], [5.986, 9.298, 9.93], [10.264, 1.556, 8.088], [6.391, 4.045, 13.677], [2.691, 8.242, 7.842], [8.355, 8.876, 6.907], [4.831, 10.38, 6.236], [0.05, 10.174, 6.127], [5.729, 0.452, 10.226], [6.27, 8.581, 8.475], [0.687, 0.964, 6.864], [2.111, 9.081, 11.609], [1.637, 2.627, 9.9], [10.127, 7.461, 5.724], [1.32, 7.64, 11.6], [0.096, 8.623, 8.14], [5.405, 4.219, 6.502], [5.405, 4.649, 10.084], [1.073, 3.748, 7.692], [0.381, 2.865, 8.847], [3.674, 9.359, 5.658], [8.19, 2.941, 10.355], [3.021, 3.514, 5.829], [8.878, 8.954, 15.911], [0.8, 4.905, 5.369], [5.414, 5.254, 13.154], [5.748, 6.616, 13.98], [5.138, 1.128, 11.604], [0.868, 6.426, 5.936], [6.352, 1.628, 12.552], [1.425, 3.586, 6.117], [3.498, 0.993, 8.459], [4.831, 1.484, 5.762], [4.603, 10.494, 7.829], [3.819, 4.266, 10.115], [6.742, 6.724, 6.745], [9.913, 8.779, 6.677], [4.023, 2.496, 8.061], [3.106, 0.364, 9.911], [1.991, 3.914, 12.053], [8.264, 2.104, 14.277], [6.723, 3.642, 9.874], [6.857, 8.356, 6.989], [3.881, 4.865, 13.514], [2.326, 6.558, 12.255], [9.548, 3.56, 9.576], [5.681, 5.412, 11.524], [1.055, 6.288, 7.555], [2.319, 5.156, 13.076], [5.391, 7.201, 15.516], [1.317, 7.613, 8.445], [7.411, 9.382, 16.571], [0.813, 2.128, 5.714], [10.377, 7.772, 12.258], [2.126, 0.716, 7.606], [4.254, 10.414, 12.265], [3.998, 2.275, 11.479], [6.137, 9.443, 5.993], [8.282, 1.362, 10.224], [1.255, 7.238, 9.996], [3.461, 9.691, 11.009], [8.258, 3.391, 11.937], [1.228, 5.177, 14.209], [5.452, 5.758, 7.116], [7.353, 2.82, 13.187], [3.242, 7.932, 6.324], [4.287, 6.706, 6.509], [4.529, 8.656, 10.364], [4.372, 2.923, 6.518], [5.309, 5.519, 8.722], [2.824, 3.243, 10.861], [6.37, 8.527, 15.634], [7.844, 1.937, 20.626], [6.062, 3.024, 20.504], [2.555, 3.325, 22.626], [4.305, 4.739, 23.112], [3.021, 8.42, 17.423], [9.425, 3.222, 20.468], [4.305, 9.986, 23.126], [6.059, 5.851, 22.832], [2.507, 8.636, 20.584], [9.554, 3.321, 22.63], [0.805, 4.736, 23.112], [0.801, 5.803, 19.392], [2.462, 4.617, 18.982], [2.554, 0.599, 22.83], [9.766, 8.619, 20.503], [4.304, 8.612, 24.597], [0.756, 0.905, 18.438], [7.801, 3.364, 24.585], [4.099, 0.517, 19.199], [4.42, 4.664, 21.023], [9.556, 2.07, 24.214], [2.554, 8.573, 22.642], [4.301, 3.367, 24.583], [0.806, 9.984, 23.126], [2.663, 1.852, 18.581], [1.422, 6.912, 17.739], [0.679, 2.067, 20.138], [8.93, 1.935, 16.266], [3.573, 7.513, 19.267], [7.807, 4.737, 23.116], [0.804, 6.171, 24.643], [8.086, 9.718, 20.808], [4.305, 0.928, 24.642], [6.052, 3.326, 22.628], [6.052, 8.574, 22.642], [0.805, 4.47, 21.034], [5.921, 4.206, 18.831], [0.806, 0.927, 24.644], [0.808, 3.365, 24.583], [9.941, 9.768, 18.706], [2.555, 7.318, 24.221], [5.995, 1.257, 19.076], [7.81, 6.17, 24.646], [9.555, 0.594, 22.834], [6.057, 0.599, 22.832], [9.619, 7.211, 18.995], [9.152, 1.747, 18.432], [4.196, 2.135, 20.63], [9.811, 4.503, 18.951], [9.556, 5.849, 22.828], [9.553, 8.57, 22.641], [4.305, 6.172, 24.641], [7.788, 0.365, 19.143], [7.804, 9.984, 23.128], [6.055, 2.075, 24.213], [4.299, 9.947, 17.507], [2.473, 3.188, 20.389], [7.74, 4.467, 20.968], [2.191, 9.835, 18.976], [2.556, 2.075, 24.212], [4.121, 9.858, 20.903], [2.554, 5.851, 22.827], [0.356, 1.516, 16.524], [0.78, 9.803, 21.062], [10.314, 8.165, 17.25], [7.805, 0.925, 24.647], [9.556, 7.317, 24.221], [0.805, 8.612, 24.597], [6.057, 7.32, 24.223], [0.961, 7.259, 20.748], [7.8, 8.611, 24.599], [5.719, 6.036, 16.59], [8.602, 10.395, 11.781], [8.626, 6.545, 9.921], [7.468, 0.526, 16.61], [1.353, 9.243, 16.598], [3.86, 7.648, 15.747], [8.806, 3.856, 16.388], [7.237, 8.948, 10.878], [7.297, 9.057, 18.144], [0.621, 4.678, 16.255], [5.545, 6.424, 20.229], [2.848, 0.609, 14.873], [4.295, 4.343, 17.355], [9.828, 6.527, 16.057], [8.947, 7.246, 14.175], [7.93, 5.409, 17.806]]}, "structure_after_r2SCAN": {"cell_angstrom": [10.5, 10.5, 30.0], "elements": "O Si O O O O Si O O O Si O O O Si O O Si O Si O Si O O O Si O Si Si O Si Si O O O O Si O O O O O Si O O O O O Si Si Si Si O O O O O O O O Si O O Si Si Si O O Si O Si O O Hf O Hf Hf Hf Hf O Hf O Hf Hf O O Hf O Hf O Hf O Hf O O Hf O O O Hf O Hf O O O O O O O O O O Hf O O O O O O O O O O O Hf Hf Hf O Hf O O Hf O O O O Hf O Hf O Hf O O O Pb Cs O O O O O O Pb Pb Cs Pb O Pb Pb", "tags": "010100001001101001000101011101000010001111011110110101011011111010010011112211221221121212112222111112212221122121222111122212211112121112222121111111111111111", "positions_angstrom": [[2.121, 7.28, 5.353], [6.008, 9.302, 9.937], [10.264, 1.556, 8.088], [6.416, 4.021, 13.665], [2.691, 8.242, 7.842], [8.355, 8.876, 6.907], [4.831, 10.38, 6.236], [0.05, 10.174, 6.127], [5.749, 0.457, 10.188], [6.27, 8.581, 8.475], [0.687, 0.964, 6.864], [2.119, 9.107, 11.567], [1.631, 2.608, 9.889], [10.127, 7.461, 5.724], [1.371, 7.65, 11.584], [0.096, 8.623, 8.14], [5.405, 4.219, 6.502], [5.411, 4.588, 10.036], [1.073, 3.748, 7.692], [0.381, 2.865, 8.847], [3.674, 9.359, 5.658], [8.189, 2.941, 10.302], [3.021, 3.514, 5.829], [8.95, 8.975, 15.614], [0.8, 4.905, 5.369], [5.448, 5.216, 13.092], [5.802, 6.612, 13.813], [5.152, 1.14, 11.563], [0.868, 6.426, 5.936], [6.374, 1.667, 12.468], [1.425, 3.586, 6.117], [3.498, 0.993, 8.459], [4.831, 1.484, 5.762], [4.603, 10.494, 7.829], [3.822, 4.232, 10.055], [6.742, 6.724, 6.745], [9.913, 8.779, 6.677], [4.023, 2.496, 8.061], [3.12, 0.371, 9.906], [1.993, 3.958, 11.988], [8.386, 2.055, 14.037], [6.708, 3.57, 9.765], [6.857, 8.356, 6.989], [3.914, 4.833, 13.448], [2.433, 6.59, 12.177], [9.54, 3.574, 9.525], [5.722, 5.324, 11.464], [1.055, 6.288, 7.555], [2.367, 5.194, 13.005], [5.41, 7.274, 15.307], [1.317, 7.613, 8.445], [7.484, 9.409, 16.294], [0.813, 2.128, 5.714], [10.42, 7.754, 12.215], [2.126, 0.716, 7.606], [4.298, 10.42, 12.24], [3.996, 2.275, 11.462], [6.137, 9.443, 5.993], [8.35, 1.364, 10.273], [1.275, 7.234, 9.983], [3.486, 9.696, 11.004], [8.222, 3.512, 11.838], [1.245, 5.258, 14.094], [5.452, 5.758, 7.116], [7.39, 2.846, 13.092], [3.242, 7.932, 6.324], [4.287, 6.706, 6.509], [4.55, 8.66, 10.356], [4.372, 2.923, 6.518], [5.309, 5.519, 8.722], [2.826, 3.24, 10.836], [6.445, 8.558, 15.354], [7.954, 1.923, 20.35], [6.16, 2.999, 20.211], [2.659, 3.296, 22.323], [4.409, 4.711, 22.809], [3.079, 8.442, 17.136], [9.525, 3.218, 20.179], [4.409, 9.958, 22.822], [6.163, 5.823, 22.528], [2.6, 8.641, 20.296], [9.658, 3.293, 22.327], [0.909, 4.708, 22.809], [0.906, 5.822, 19.117], [2.566, 4.631, 18.667], [2.658, 0.571, 22.526], [9.863, 8.607, 20.236], [4.408, 8.584, 24.294], [0.872, 0.909, 18.173], [7.905, 3.335, 24.282], [4.207, 0.51, 18.92], [4.49, 4.634, 20.708], [9.66, 2.042, 23.911], [2.658, 8.545, 22.339], [4.405, 3.339, 24.28], [0.91, 9.956, 22.822], [2.778, 1.857, 18.27], [1.478, 6.927, 17.428], [0.793, 2.072, 19.844], [9.025, 1.939, 16.063], [3.622, 7.501, 18.96], [7.911, 4.708, 22.812], [0.908, 6.143, 24.34], [8.175, 9.698, 20.532], [4.409, 0.9, 24.339], [6.156, 3.298, 22.325], [6.156, 8.546, 22.339], [0.919, 4.468, 20.721], [5.983, 4.176, 18.535], [0.91, 0.898, 24.341], [0.912, 3.337, 24.28], [10.031, 9.773, 18.434], [2.659, 7.29, 23.918], [6.101, 1.244, 18.795], [7.914, 6.142, 24.342], [9.659, 0.565, 22.531], [6.161, 0.571, 22.528], [9.704, 7.2, 18.737], [9.246, 1.738, 18.169], [4.294, 2.109, 20.345], [9.914, 4.512, 18.653], [9.66, 5.821, 22.524], [9.657, 8.542, 22.337], [4.409, 6.144, 24.338], [7.889, 0.348, 18.898], [7.908, 9.956, 22.824], [6.159, 2.046, 23.909], [4.407, 9.932, 17.227], [2.602, 3.205, 20.096], [7.842, 4.458, 20.638], [2.293, 9.847, 18.686], [2.66, 2.047, 23.908], [4.235, 9.829, 20.591], [2.658, 5.823, 22.524], [0.463, 1.577, 16.262], [0.879, 9.796, 20.753], [10.373, 8.192, 16.998], [7.909, 0.897, 24.344], [9.66, 7.289, 23.918], [0.909, 8.584, 24.294], [6.161, 7.292, 23.92], [1.062, 7.26, 20.47], [7.904, 8.583, 24.296], [5.678, 6.163, 16.444], [8.626, 10.402, 11.861], [8.624, 6.531, 10.008], [7.53, 0.543, 16.308], [1.404, 9.289, 16.34], [3.881, 7.753, 15.401], [8.825, 3.847, 16.121], [7.261, 8.96, 10.875], [7.42, 9.049, 17.858], [0.635, 4.644, 16.106], [5.612, 6.423, 19.935], [3.038, 0.84, 14.841], [4.36, 4.341, 17.082], [9.802, 6.511, 15.891], [8.893, 7.186, 14.038], [8.009, 5.452, 17.59]]}, "run_times": ["melt and quench of 2 cells with the learned potential PET-MAD, 64 runs (159 atoms): 3,173 to 6,071 s each on 4 vCPUs (AMD EPYC).", "r²SCAN relaxation, 127 runs (159 atoms): 117 to 1,198 s each on 16 vCPUs (AMD EPYC, Intel Xeon).", "HSE06 single point, 4 runs (159 atoms): 474 to 796 s each on 16 vCPUs (AMD EPYC, Intel Xeon)."]}